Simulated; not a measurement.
{"material": "amorphous Ta₅₈Si₂₉Zr₁₃ oxide", "family": "optical oxide films and glasses", "design": {"base": "Ta", "second": "Si", "second_percent": 29, "third": "Zr", "third_percent": 13, "fourth": null, "fourth_percent": 0}, "nominal_atomic_percent": {"O": 69.6, "Si": 8.81, "Ta": 17.63, "Zr": 3.95}, "method": "One cell of this glass, which learned potentials quenched from the melt and DFT then relaxed. One cell's values scatter about the glass's. Springs kept the hot anions from pairing. So fast a quench leaves more disorder than a real glass has, and the composition may really crystallise or unmix. VASP then calculated the cells in r²SCAN+rVV10 at one k-point, without spin. A cell counts as relaxed if no force is over 0.15 eV/Å. A learned potential proposes how the ions follow a strain or a field, and directions in which it slides are pinned. That can leave one cell's modulus a fifth too high. The moduli are Voigt's averages, an upper bound. Neighbours are counted within 1.32 times the cation's usual distance to its three nearest anions, and their means are over the cations. The mean bond length averages each kind of bond's median. The formation energy is from the elements' crystals and molecules, whose runs had their own cutoff and k-meshes, with no correction. The electrons' responses are plain r²SCAN's. The spectrum is of independent electrons on a finer mesh, with the empty bands raised by HSE06's shift. Tauc's line is fitted where α is 30,000 to 200,000 per cm, and no gap is given where it ends well below the cells' lowest transitions. The index is at 633 nm, from ε∞ in a finite field, with that spectrum's dispersion.", "check_against_measurements": {"summary": "Against measurements on dense films and bulk glasses of oxides and oxynitrides, this method's mean error, and its root-mean-square error in a change, were: density 1% low and 5% (45 cases); Young's modulus 18% low and 21% (29 cases); index 1% high and 3% (34 cases); dielectric constant κ 3% low and 37% (76 cases); Tauc gap 13% low and 23% (31 cases, and 1 with no value). Over amorphous materials of all sorts, they were 1% high and 2% for 50 bond lengths, and 1% high and 13% for 53 coordination numbers. No formation energy or thermal conductivity was compared.", "properties": {"density": {"bar": "met", "least_change_taken_as_resolved": "12%"}, "Young's modulus": {"bar": "missed, with an error in a change of 21% (23% among films), against a bar of 11% and 64% for predicting no change", "least_change_taken_as_resolved": "26%"}, "refractive index": {"bar": "missed, with an error in a change of 4.1% among films, against a bar of 3.5% and 19% for predicting no change", "least_change_taken_as_resolved": "7%"}, "dielectric constant κ": {"bar": "missed, with an error in a change of 37% (45% among films), against a bar of 15% and 90% for predicting no change", "least_change_taken_as_resolved": "57%"}, "Tauc gap": {"bar": "missed, with an error in a change of 23%, against a bar of 9% and 39% for predicting no change", "least_change_taken_as_resolved": "26%"}, "mean bond length": {"bar": "missed, with an error in a change of 2.7% among films, against a bar of 2% and 22% for predicting no change", "least_change_taken_as_resolved": "4%"}, "mean coordination number": {"bar": "missed, with an error in a change of 13% (15% among films), against a bar of 10% and 69% for predicting no change", "least_change_taken_as_resolved": "17%"}}}, "atoms_in_the_cell": {"O": 71, "Si": 9, "Ta": 18, "Zr": 4}, "density_g_per_cm3": 6.018, "youngs_modulus_gpa": 100.572, "mean_coordination": 5.323, "mean_bond_length_angstrom": 1.914, "formation_energy_ev_per_atom": -3.102, "static_dielectric_constant": 13.199, "refractive_index": 1.958, "tauc_gap_ev": 4.926, "bulk_modulus_gpa": 77.421, "shear_modulus_gpa": 39.179, "electronic_dielectric_constant": 3.705, "hse06_gap_between_levels_at_gamma_ev": 4.925, "failures": [], "structure_from_the_learned_potential": {"cubic_cell_side_angstrom": 11.272, "positions_angstrom": {"O": [[6.899, 2.719, 0.968], [1.66, 8.056, 0.906], [9.342, 5.215, 1.254], [0.302, 9.735, 10.018], [2.571, 6.306, 2.779], [8.795, 4.203, 7.692], [6.446, 5.113, 1.396], [6.012, 0.468, 10.857], [7.462, 10.913, 6.081], [10.444, 2.262, 2.739], [10.762, 3.567, 6.226], [5.156, 5.725, 10.685], [8.811, 10.594, 3.841], [9.446, 7.003, 7.976], [5.96, 8.897, 5.285], [1.881, 0.916, 2.493], [4.429, 1.633, 8.331], [10.904, 3.875, 9.238], [3.178, 9.971, 1.807], [7.387, 8.59, 7.433], [0.613, 3.444, 0.331], [3.89, 8.22, 6.9], [8.92, 8.94, 1.612], [0.693, 6.505, 8.689], [5.304, 8.227, 9.829], [9.366, 2.575, 0.022], [1.799, 2.439, 6.954], [5.259, 3.175, 3.453], [2.538, 8.283, 9.03], [9.378, 5.653, 5.55], [8.621, 6.964, 3.066], [5.676, 4.275, 8.857], [4.74, 7.685, 1.074], [5.655, 6.321, 6.518], [7.895, 0.125, 1.628], [3.715, 10.735, 9.55], [0.422, 1.337, 9.886], [5.599, 6.153, 3.957], [1.162, 8.746, 6.575], [4.567, 3.115, 10.73], [7.221, 2.406, 9.764], [2.427, 5.912, 10.68], [0.434, 10.367, 4.287], [0.263, 4.78, 2.785], [0.166, 7.16, 3.941], [3.743, 8.383, 3.817], [0.705, 5.943, 6.165], [0.576, 1.45, 4.993], [5.404, 10.216, 7.56], [2.729, 11.193, 6.494], [4.043, 3.537, 6.337], [10.285, 7.321, 11.158], [6.758, 1.013, 3.913], [9.428, 8.511, 5.835], [6.749, 3.69, 6.123], [4.534, 0.823, 2.557], [7.232, 7.317, 0.094], [8.029, 4.75, 10.256], [9.036, 0.02, 10.476], [3.467, 5.531, 8.101], [9.547, 9.687, 8.298], [0.022, 0.008, 7.403], [2.988, 6.377, 5.347], [3.186, 0.939, 0.332], [8.055, 4.135, 3.744], [8.906, 1.628, 5.213], [4.494, 1.271, 5.144], [2.229, 3.322, 9.577], [10.513, 10.961, 1.932], [1.685, 3.857, 4.723], [9.446, 1.557, 8.496]], "Si": [[3.227, 0.287, 1.8], [5.64, 7.23, 11.074], [6.56, 9.68, 6.577], [0.842, 2.878, 5.718], [5.27, 1.57, 3.767], [8.995, 8.45, 7.465], [9.013, 10.405, 2.222], [7.983, 0.396, 4.762], [0.735, 2.906, 10.045]], "Ta": [[1.031, 10.502, 6.112], [3.164, 8.046, 2.013], [0.215, 0.688, 3.212], [3.485, 4.768, 9.822], [10.534, 3.78, 1.579], [3.537, 1.711, 6.72], [6.462, 4.054, 10.883], [4.454, 1.176, 10.241], [1.468, 5.683, 4.168], [6.382, 4.649, 3.16], [4.195, 9.185, 8.665], [8.991, 3.135, 9.262], [5.404, 4.577, 7.069], [10.508, 11.101, 9.238], [9.692, 7.151, 4.56], [7.832, 1.227, 0.109], [8.868, 7.095, 1.022], [4.707, 7.461, 5.192]], "Zr": [[8.696, 3.549, 5.631], [2.131, 7.024, 7.258], [0.881, 7.822, 10.36], [10.586, 5.424, 7.593]]}}, "structure_relaxed_by_dft": {"cubic_cell_side_angstrom": 11.141, "positions_angstrom": {"O": [[6.045, 2.21, 0.708], [1.351, 8.157, 1.043], [9.438, 5.356, 1.163], [0.29, 9.757, 9.867], [2.287, 6.215, 2.693], [8.443, 4.081, 7.118], [6.407, 4.817, 1.304], [5.982, 11.015, 10.82], [7.328, 10.796, 5.902], [10.386, 2.186, 3.209], [10.885, 3.466, 6.155], [5.147, 5.61, 10.373], [9.084, 10.792, 3.919], [9.118, 6.871, 7.854], [5.813, 8.804, 5.122], [1.874, 0.893, 2.357], [4.724, 1.542, 8.289], [10.332, 3.8, 9.038], [3.231, 9.868, 1.564], [7.166, 8.544, 7.344], [0.039, 3.372, 0.432], [3.837, 8.117, 6.838], [9.17, 8.484, 2.501], [0.526, 6.469, 8.651], [5.222, 8.167, 9.688], [8.804, 2.141, 1.03], [2.244, 2.656, 6.85], [5.4, 3.215, 3.33], [2.443, 8.293, 8.976], [9.351, 5.712, 5.43], [7.994, 6.43, 3.092], [6.484, 4.115, 8.615], [4.561, 7.452, 1.025], [5.632, 6.248, 6.448], [7.801, 10.541, 1.622], [3.736, 10.729, 9.513], [0.175, 1.419, 9.799], [5.357, 6.122, 3.816], [1.137, 8.747, 6.604], [4.43, 3.255, 10.202], [6.974, 2.013, 9.738], [2.374, 6.149, 10.773], [0.631, 10.169, 4.278], [10.79, 4.612, 3.354], [0.024, 7.159, 3.9], [3.537, 8.318, 3.722], [0.668, 5.875, 6.137], [0.958, 1.342, 5.034], [5.264, 10.209, 7.396], [2.886, 11.14, 6.601], [4.836, 3.477, 6.437], [9.939, 7.649, 11.042], [6.885, 1.038, 3.634], [9.135, 8.412, 5.688], [7.137, 4.307, 5.061], [4.497, 0.756, 2.613], [7.074, 7.246, 0.189], [8.144, 4.133, 10.439], [8.852, 11.137, 10.359], [3.269, 5.528, 8.121], [9.425, 9.566, 8.105], [0.061, 0.164, 7.309], [2.841, 6.358, 5.282], [3.364, 1.158, 0.325], [8.281, 3.78, 3.008], [8.662, 1.804, 5.403], [4.757, 1.273, 5.082], [1.769, 3.593, 9.62], [10.507, 10.738, 1.854], [1.847, 3.816, 4.545], [9.112, 1.475, 8.292]], "Si": [[3.262, 0.319, 1.696], [5.506, 7.124, 10.896], [6.379, 9.608, 6.413], [1.156, 2.846, 5.652], [5.377, 1.616, 3.623], [8.763, 8.348, 7.327], [9.12, 10.123, 2.416], [7.963, 0.543, 4.738], [0.32, 3.0, 10.0]], "Ta": [[1.179, 10.51, 6.108], [2.988, 7.964, 1.929], [0.293, 0.58, 3.231], [3.196, 4.846, 9.805], [9.899, 3.578, 1.821], [3.886, 1.718, 6.686], [6.286, 3.841, 10.766], [4.768, 1.16, 10.205], [1.287, 5.619, 4.141], [6.522, 4.758, 3.183], [4.103, 9.182, 8.576], [8.395, 3.073, 8.773], [6.267, 4.577, 6.77], [10.3, 11.033, 9.057], [9.365, 7.179, 4.303], [7.602, 0.815, 0.321], [8.712, 7.047, 1.101], [4.533, 7.364, 5.08]], "Zr": [[9.197, 3.617, 4.893], [2.056, 6.994, 7.216], [0.791, 7.857, 10.287], [10.374, 5.381, 7.47]]}}, "run_times": ["melt and quench on the learned potential PET-MAD-S 1.6 (with VASP's single points, to correct its pressure), 6 runs (102 atoms): 6,006 to 14,005 s each on 4 vCPUs (AMD EPYC).", "r²SCAN+rVV10 relaxation in VASP, 6 runs (102 atoms): 381 to 3,544 s each on 16 vCPUs (AMD EPYC, Intel Xeon).", "r²SCAN response to a field in VASP, 4 runs (102 atoms): 2,069 to 3,937 s each on 16 vCPUs (AMD EPYC).", "r²SCAN+rVV10 force constants in VASP, 4 runs (102 atoms): 415 to 775 s each on 16 vCPUs (AMD EPYC).", "r²SCAN+rVV10 elastic constants in VASP, 5 runs (102 atoms): 509 to 1,485 s each on 16 vCPUs (AMD EPYC, Intel Xeon).", "HSE06 levels in VASP, 4 runs (102 atoms): 176 to 338 s each on 16 vCPUs (AMD EPYC, Intel Xeon).", "r²SCAN optical spectrum in VASP, 4 runs (102 atoms): 667 to 1,078 s each on 16 vCPUs (AMD EPYC).", "r²SCAN+rVV10 elastic constants in VASP, with no result: 889 s on 16 vCPUs (AMD EPYC).", "r²SCAN response to a field in VASP (again, by damped steps, as the Born charges had missed their sum rule) (102 atoms): 2,712 s on 16 vCPUs (AMD EPYC)."]}